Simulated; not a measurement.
{"formula": "Ca2UF8", "space_group": "I4/mmm", "property": "effective masses", "method": {"name": "r²SCAN+U without spin–orbit coupling or phonons, as the bare bands' conductivity masses, averaged over each edge's carriers at 300 K", "program": "The DFT code and BoltzTraP2 26.3.1"}, "notes": ["A carrier's mass is the harmonic mean over directions.", "The distance to the next band is the least at one k-point, among the states within 0.1 eV of the edge.", "The masses are averaged over magnetic domains.", "A density-of-states mass is that of one band with both spins which would hold as many carriers.", "The moments are held in their order, which a real crystal may have lost at 300 K. Another order, even of nearly the same energy, can halve or double a heavy mass.", "Values are capped at 50 mₑ. A heavier mass is only rough, and the interpolation's noise can make it far too light.", "These masses can depend strongly on the U, and with the same U two codes differed by a quarter in one of our tests. Real carriers in such a crystal may hop as small polarons, which are left out.", "In reality an actinide's 5f bands are much changed by spin–orbit coupling and by correlation, which are left out, so the figures for any edge that is made of them are only a rough guide.", "Coordinates of k are in the reciprocal axes of the conventional cell.", "The remaining notes are on the crystal's structure and ground state.", "The ground state's moments on uranium are the spins alone, without the orbital moments that spin–orbit coupling brings. The real moments on uranium, and their order, may be quite different, or they may vanish.", "In our tests on UO₂, CeO₂ and CeF₃, the gap in r²SCAN+U was about 1 to 3 eV too narrow (against the measured gaps in Chen and Kaltsoyannis, J. Phys. Chem. C 126, 11426, 2022; Lukens et al., Chemical Science, 2023; and Itoh et al., Journal of Luminescence, 2009).", "With spin–orbit coupling a gap in r²SCAN+U is usually too narrow, so it needn't be nearer the real one than the gap without.", "r²SCAN+U can choose the wrong magnetic order, or give one to a crystal that really has none."], "caution": "Some of these results are doubtful; see the notes after them.", "values": {"electron_mass_mₑ": "over 50", "electron_masses_by_direction_mₑ": {"in the ab plane": "over 50", "along c": "over 50"}, "electron_density_of_states_mass_mₑ": 23, "effective_density_of_conduction_states_at_300_K_per_cm3": 2.7e+21, "conduction_bottom_at": "zone-boundary point k = (0.5, 0, 0.5)", "distance_to_the_next_conduction_band_of_its_spin_eV": 0.15, "distance_to_the_conduction_bottom_of_the_other_spin_eV": 1.11, "hole_mass_mₑ": "over 50", "hole_density_of_states_mass_mₑ": 33, "effective_density_of_valence_states_at_300_K_per_cm3": 4.7e+21, "valence_top_at": "near k = (0.31, 0, 0)", "distance_to_the_next_valence_band_of_its_spin_eV": 0.0, "distance_to_the_valence_top_of_the_other_spin_eV": "over 3"}, "structure": {"cell": {"a": 5.52, "c": 10.901}, "sites": [["Ca", "4d", 0, 0.5, 0.25], ["U", "2a", 0, 0, 0], ["F", "16m", 0.2324, 0.2324, 0.1284]], "relaxed_in": "r²SCAN+U (U = 1 eV on uranium)", "starting_structure": "a calculated one, made by putting other elements into a structure from the Materials Project or the Crystallography Open Database and relaxing it with the learned potential PET-OMat"}, "ground_state": {"method": "r²SCAN+U", "program": "dft", "energy_above_hull_meV_per_atom": 70, "magnetic_order": "ferromagnetic", "kind_of_order_is_decided_in_this_method": false}, "notes_on_the_results": {"notes": ["Electrons, whose edge lies at the zone-boundary point k = (0.5, 0, 0.5): 100 mₑ in the ab plane and 500 along c, with a harmonic mean of 140. Their density-of-states mass, that of one band with both spins which would hold as many carriers as all their valleys do, is 22.7 mₑ. At the edge's own wavevector, the next band of its spin lies 0.20 eV higher. Among the states within 0.1 eV of the edge, that vertical distance falls to about 0.15 eV. The other spin's edge lies about 1.11 eV higher.", "The valence band comes within 0.02 eV of its top at the zone-boundary point k = (0.5, 0, 0.5) too.", "Holes, whose edge lies at a point near k = (0.31, 0, 0): 160 mₑ in all directions. Their band comes within 0.02 eV of that edge at the zone-boundary point k = (0.5, 0, 0.5), where the gap counts as direct. Their density-of-states mass, that of one band with both spins which would hold as many carriers as all their valleys do, is 33.0 mₑ. At the edge's own wavevector, the next band of its spin lies 0.05 eV lower. Among the states within 0.1 eV of the edge, that vertical distance falls to zero. The other spin's edge lies about 3.13 eV lower.", "The gap of these bands, 1.88 eV, is well under HSE06's, 3.46, so their edges may be other states than the real ones, or have other shapes.", "The remaining notes are on the crystal's structure and ground state.", "The magnetic order is undecided, since the lowest states are too close to rank with confidence."], "on_the_method": {"known_error": "We have no test on magnets or on bands as narrow as its electrons' and holes', whose masses depend strongly on the functional and the U, and whose real carriers often hop as small polarons."}}, "run_times": {"this_property": ["r²SCAN+U single point with band energies, 4 runs (11 atoms, 256 k-points, spin-polarised): from 27 s (bands at 40 k-points) to 54 s (bands at 320 k-points) on 16 vCPUs (Intel Xeon), summing to 2.8 min.", "r²SCAN+U single point with band energies (11 atoms, 256 k-points, bands at 1 k-point, spin-polarised): 53 s on 4 vCPUs (Intel Xeon).", "BoltzTraP2, band interpolation and Boltzmann transport (11 atoms, 5 bands, 65 irreducible k-points): 5 s on 4 vCPUs (Intel Xeon).", "Together these used 48 vCPU-minutes."]}}